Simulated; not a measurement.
{"series": "IrCl(CO)2* → IrCl(CO)* + CO*, on the clean faces of conductors", "what_changes": "the face", "about": "These values are gathered from the members' own records, and the series may have further members that aren't given here. A pair of members is compared in the methods that have both. The methods disagree on it if two put it in opposite orders, each by more than any stated margin, and it's otherwise too close to tell if one is within that margin. Signs are counted likewise. A percentage is null where the mean size is within the margin. Agreement between methods doesn't show that they're right.", "quantities": [{"quantity": "the reaction's energy, in eV", "methods_and_checks": ["Plane-wave PAW DFT. rev-vdW-DF2 made the structures and vibrations, from starts that learned potentials proposed, and r²SCAN+rVV10, optB88-vdW and RPBE are single points on those structures. optB88-vdW is close kin to rev-vdW-DF2, so their agreement shows little, and RPBE has no dispersion, so it binds large fragments too weakly. A star marks what is adsorbed. Each fragment is alone in its cell on a clean face, where a film that grows is crowded and rough. Energies are electronic, with no zero-point energy unless they say so. Against 9 binding energies of H, O and small molecules on Ru, Rh and Ir, derived from measurements, the mean absolute error was 0.33 eV (29% of the mean size) in rev-vdW-DF2, 0.49 (43%) in r²SCAN+rVV10, 0.33 (29%) in optB88-vdW and 0.29 (25%) in RPBE. In rev-vdW-DF2, all of them were too strong. RPBE's error is mostly that of NH₃ and two alkanes, which it binds too weakly or not at all. In rev-vdW-DF2, 7 differences between them of over 0.2 eV (0.61 on average) were 25% off, and 100% had the right sign. So rev-vdW-DF2 missed our pass mark (0.2 eV and 25%, with differences under 50% off and 85% right in sign). Trends between faces are barely tested. No measured case had a halogen, a precursor or a large ligand, or was on Mo or a compound. In all 26 whole reactions that were checked against tabulated enthalpies (of metal halides, carbonyls and RuO₄), all four methods put the way from the gaseous precursor to the film too far uphill, by a mean 1.6 to 1.9 eV a molecule (47% to 57% of the mean size). Their spread doesn't show this error, and how it's shared among the steps is unknown."], "members": [{"member": "Ir(111)", "rev-vdW-DF2": -0.39, "r²SCAN+rVV10": -0.48, "optB88-vdW": -0.37, "RPBE": -0.35}, {"member": "IrAl(110)", "rev-vdW-DF2": -0.68, "r²SCAN+rVV10": -0.74, "optB88-vdW": -0.72, "RPBE": -0.74}, {"member": "IrSi(011)", "rev-vdW-DF2": 0.07, "r²SCAN+rVV10": 0.25, "optB88-vdW": 0.07, "RPBE": 0.4}], "agreement": {"margin": 0.05, "all methods but RPBE": {"on_each_member's_sign": {"agree": 3, "disagree": 0}, "on_each_pair's_order": {"agree": 3, "disagree": 0}}, "all methods": {"on_each_member's_sign": {"agree": 3, "disagree": 0}, "on_each_pair's_order": {"agree": 3, "disagree": 0}}, "r²SCAN+rVV10 against rev-vdW-DF2": {"on_each_member's_sign": {"agree": 3, "disagree": 0}, "on_each_pair's_order": {"agree": 3, "disagree": 0}, "mean_difference": 0.01, "mean_absolute_difference_as_percent_of_the_mean_size": 28.9, "mean_absolute_difference_in_changes_between_members_as_percent_of_their_mean_size": 36.0}, "optB88-vdW against rev-vdW-DF2": {"on_each_member's_sign": {"agree": 3, "disagree": 0}, "on_each_pair's_order": {"agree": 3, "disagree": 0}, "mean_difference": -0.00667, "mean_absolute_difference_as_percent_of_the_mean_size": 5.3, "mean_absolute_difference_in_changes_between_members_as_percent_of_their_mean_size": 8.0}, "RPBE against rev-vdW-DF2": {"on_each_member's_sign": {"agree": 3, "disagree": 0}, "on_each_pair's_order": {"agree": 3, "disagree": 0}, "mean_difference": 0.103, "mean_absolute_difference_as_percent_of_the_mean_size": 37.7, "mean_absolute_difference_in_changes_between_members_as_percent_of_their_mean_size": 52.0}}}, {"quantity": "the barrier, as the rise from the reactants to the highest of them, the top and the products, in eV", "methods_and_checks": ["Plane-wave PAW DFT. rev-vdW-DF2 made the structures and vibrations, from starts that learned potentials proposed, and r²SCAN+rVV10, optB88-vdW and RPBE are single points on those structures. optB88-vdW is close kin to rev-vdW-DF2, so their agreement shows little, and RPBE has no dispersion, so it binds large fragments too weakly. A star marks what is adsorbed. Each fragment is alone in its cell on a clean face, where a film that grows is crowded and rough. Energies are electronic, with no zero-point energy unless they say so. Against 15 barriers of small molecules on Ru, Rh, Ir and NiAl, derived from measurements (three are those of functionals that match molecular beams, one of them RPBE), the mean absolute error was 0.41 eV (46% of the mean size) in rev-vdW-DF2, 0.50 (55%) in r²SCAN+rVV10, 0.35 (39%) in optB88-vdW and 0.16 (18%) in RPBE. On average rev-vdW-DF2 put the 7 from the gas 0.56 eV (77%) too low, the 5 splittings on the surface 0.29 eV (31%) too low and the 3 recombinations 0.28 eV (22%) too high. In rev-vdW-DF2, 29 differences between them of over 0.2 eV (0.87 on average) were 58% off, and 86% had the right sign. So rev-vdW-DF2 missed our pass mark (0.2 eV and 25%, with differences under 50% off and 85% right in sign). RPBE met it. Trends between faces are barely tested. No measured case had a halogen, a precursor or a large ligand, or was on Mo or a silicide. In all 26 whole reactions that were checked against tabulated enthalpies (of metal halides, carbonyls and RuO₄), all four methods put the way from the gaseous precursor to the film too far uphill, by a mean 1.6 to 1.9 eV a molecule (47% to 57% of the mean size). Their spread doesn't show this error, and how it's shared among the steps is unknown."], "members": [{"member": "Ir(111)", "rev-vdW-DF2": 0.41, "r²SCAN+rVV10": 0.4, "optB88-vdW": 0.41, "RPBE": 0.41}, {"member": "IrAl(110)", "rev-vdW-DF2": 0.12, "r²SCAN+rVV10": 0.07, "optB88-vdW": 0.12, "RPBE": 0.11}, {"member": "IrSi(011)", "rev-vdW-DF2": 0.61, "r²SCAN+rVV10": 0.71, "optB88-vdW": 0.59, "RPBE": 0.77}], "agreement": {"margin": 0.05, "all methods but RPBE": {"on_each_member's_sign": {"agree": 3, "disagree": 0}, "on_each_pair's_order": {"agree": 3, "disagree": 0}}, "all methods": {"on_each_member's_sign": {"agree": 3, "disagree": 0}, "on_each_pair's_order": {"agree": 3, "disagree": 0}}, "r²SCAN+rVV10 against rev-vdW-DF2": {"on_each_member's_sign": {"agree": 3, "disagree": 0}, "on_each_pair's_order": {"agree": 3, "disagree": 0}, "mean_difference": 0.0133, "mean_absolute_difference_as_percent_of_the_mean_size": 14.0, "mean_absolute_difference_in_changes_between_members_as_percent_of_their_mean_size": 30.6}, "optB88-vdW against rev-vdW-DF2": {"on_each_member's_sign": {"agree": 3, "disagree": 0}, "on_each_pair's_order": {"agree": 3, "disagree": 0}, "mean_difference": -0.00667, "mean_absolute_difference_as_percent_of_the_mean_size": 1.8, "mean_absolute_difference_in_changes_between_members_as_percent_of_their_mean_size": 4.1}, "RPBE against rev-vdW-DF2": {"on_each_member's_sign": {"agree": 3, "disagree": 0}, "on_each_pair's_order": {"agree": 3, "disagree": 0}, "mean_difference": 0.05, "mean_absolute_difference_as_percent_of_the_mean_size": 14.9, "mean_absolute_difference_in_changes_between_members_as_percent_of_their_mean_size": 34.7}}}]}